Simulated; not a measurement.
{"formula": "Y3Te2S", "space_group": "P-3m1", "property": "plasma frequency and Fermi velocity", "method": {"name": "r²SCAN+rVV10", "program": "The DFT code and BoltzTraP2 26.3.1", "known_error": "In our tests on 28 metals, its plasma frequencies missed the measured ones by 13% in the median and were mostly too high, most of all in the magnets Fe and FeSn, at 1.7 and 2.6 times the measured."}, "notes": ["BoltzTraP2 interpolated the bands from 2719 irreducible k-points. The sums over the Fermi surface are at 300 K, without spin–orbit coupling. The plasma frequency is Drude's, unscreened. All electrons are taken to have one mean free path λ, which isn't calculated. Correlations that make electrons heavier are left out."], "structure": {"cell": {"a": 4.138, "c": 10.568}, "sites": [["Y", "1a", 0, 0, 0], ["Y", "2d", "1/3", "2/3", 0.3683], ["Te", "2d", "1/3", "2/3", 0.8193], ["S", "1b", 0, 0, 0.5]], "relaxed_in": "r²SCAN+rVV10", "starting_structure": "a calculated one from the Open Quantum Materials Database"}, "values": {"plasma_frequency_eV": 3.89, "rms_fermi_velocity_1e5_m_per_s": 4.67, "resistivity_times_mean_free_path_1e-16_ohm_m2": 16.3, "lowest_plasma_frequency_eV": 3.52, "highest_plasma_frequency_eV": 4.06, "resistivity_times_mean_free_path_along_best_axis_1e-16_ohm_m2": 15.1, "resistivity_times_mean_free_path_along_worst_axis_1e-16_ohm_m2": 19.2}, "ground_state": {"method": "r²SCAN+rVV10", "program": "dft", "energy_above_hull_meV_per_atom": 70, "magnetic_order": "none"}, "notes_on_the_results": {"notes": ["The plasma frequency is 4.06 eV in the ab plane and 3.52 along c, with a root mean square of 3.89. On their own k-mesh, these sums have 0.69 states per eV and atom at the Fermi level.", "The resistivity times λ is 15.1 × 10⁻¹⁶ Ω m² in the ab plane and 19.2 along c, with a harmonic mean of 16.3."]}, "run_times": {"this_property": ["r²SCAN+rVV10 single point with band energies (6 atoms, 400 k-points, bands at 68 k-points): 17 s on 4 vCPUs (Intel Xeon).", "r²SCAN+rVV10 single point with band energies, 8 runs (6 atoms, 400 k-points): from 8 s (bands at 168 k-points) to 32 s (bands at 2,719 k-points) on 16 vCPUs (Intel Xeon), summing to 1.7 min.", "BoltzTraP2, band interpolation and Boltzmann transport, 5 runs (6 atoms, 4 bands): from 5 s (68 irreducible k-points) to 57 s (2,719 irreducible k-points) on 4 vCPUs (AMD EPYC), summing to 84 s.", "Together these used 34 vCPU-minutes."]}}